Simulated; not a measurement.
{"formula": "CuFeO2", "space_group": "R-3m", "property": "relaxed structure and ground state", "method": {"name": "optB88-vdW", "program": "VASP 6.6.1", "in_general": "The crystal is relaxed with density functional theory in VASP, a plane-wave PAW code, using optB88-vdW, a nonlocal van der Waals functional, with spin. DFT starts from a learned potential's guess (PET-MAD or PET-OMat) where that lies near the starting structure, and from the starting structure too where the guess goes far. A few collinear magnetic orders are tried wherever a moment survives, and the relaxation keeps the starting symmetry unless such an order lowers it. All this is at 0 K, for perfectly ordered crystals, without zero-point energy, spin–orbit coupling or a Hubbard U. VASP gives the energies, forces and stresses, and our own optimiser moves the atoms and the cell, with the stress corrected for the finite cutoff.", "caveats": ["This functional's exchange is a GGA's, which makes a magnetic insulator's gap far too narrow, or closes it. In our test rev-vdW-DF2 gave NiCl₂ 1.0 eV, where HSE06 gave 4.2.", "The ground state's runs didn't search the filling of the open d or f shell, so a state of lower energy, perhaps with a gap, may have been missed."]}, "notes": ["This functional's exchange is a GGA's, which makes a magnetic insulator's gap far too narrow, or closes it. In our test rev-vdW-DF2 gave NiCl₂ 1.0 eV, where HSE06 gave 4.2."], "values": {"volume_Å3_per_atom": 10.03, "density_g_per_cm3": 6.27, "formation_energy_eV_per_atom": -1.161, "band_gap_eV": 0.0, "magnetic_order": "ferromagnetic", "net_spin_moment_μB_per_formula_unit": 1.0, "largest_atomic_spin_moment_μB": 0.9}, "structure": {"cell": {"a": 2.828, "c": 17.376}, "sites": [["Cu", "3a", 0, 0, 0], ["Fe", "3b", 0, 0, 0.5], ["O", "6c", 0, 0, 0.1075]], "relaxed_in": "optB88-vdW", "starting_structure": "a measured one from the Crystallography Open Database", "before_relaxation": {"space_group": "R-3m", "cell": {"a": 3.035, "c": 17.166}, "sites": [["Cu", "3a", 0, 0, 0], ["Fe", "3b", 0, 0, 0.5], ["O", "6c", 0, 0, 0.104]]}}, "measured": ["Measured at an unlisted temperature: a = 3.035 Å and c = 17.166 Å (Solid State Sciences 5, 1239, 2003; COD 1533117). The relaxed volume is 12.1% smaller. In the measured cell, the relaxed fractional coordinates put every atom within 0.06 Å of its measured place."], "notes_on_the_results": {"notes": ["Relaxed CuFeO₂: space group R-3m, 4 atoms in the primitive cell, 10.03 Å³ per atom, 6.27 g/cm³", "Neighbours: Cu has 2 O at 1.87 Å (180° apart) and 6 Cu at 2.83 Å. Fe has 6 O at 1.93 Å [FeO₆ octahedron, angles 86 to 94°]. O has 1 Cu at 1.87 Å and 3 Fe at 1.93 Å. The shortest Fe–Fe distance is 2.83 Å and Cu–Fe 3.32 Å.", "Formation energy: −1.161 eV per atom, from fcc Cu (space group Fm-3m), ferromagnetic bcc Fe (space group Im-3m) and O₂ molecules.", "Magnetism: ferromagnetic, with a net moment of 1.00 μB per formula unit (μ₀M = 0.291 T). The moments within atomic spheres, whose radii are about 0.4 of each atom's shortest bond and so grow with it, are Fe 0.90 μB.", "This is the lowest state found from 22 collinear starts. On one structure close to the final one, rougher runs with fewer k-points give the states these energies in meV per Fe, by the share of Fe–Fe pairs that are opposed: parallel, 0; none at 2.83 Å and all at 6.00 Å, +9.9; 2/3 at 2.83 Å and 2/3 at 6.00 Å, +51; 2/3 at 2.83 Å and 1/3 at 6.00 Å, +53. With each relaxed and with the full k-points, the best other state lies 9.4 meV per Fe higher.", "The Fe ions lie on a symmetry axis with their d level partly filled. Uniform strains that split it led to no clearly lower state, but no run started from a Jahn–Teller distortion that alternates from ion to ion. So optB88-vdW could have missed a gap that needs such a distortion, or an order of the orbitals or charges.", "Band gap (optB88-vdW): none, so it is a metal. The density of states at the Fermi level, averaged over about 0.1 eV, is 0.97 per eV per atom. Its spin polarisation is 100%, in favour of the minority spin. It is a half-metal: the majority spin has a gap of 0.76 eV, with the Fermi level 0.52 eV above the gap's lower edge."]}, "run_times": {"this_calculation": ["VASP, optB88-vdW single point, 24 runs: from 13 s (4 atoms, 256 k-points, spin-polarised, light settings) to 3.9 min (8 atoms, 1,568 k-points, spin-polarised) on 16 vCPUs, summing to 23 min.", "VASP, optB88-vdW single point, 7 runs (16 atoms, spin-polarised): from 1.9 min (98 k-points, light settings) to 7.3 min (400 k-points, light settings) on 32 vCPUs, summing to 25 min.", "The learned potential PET-OMat, finite-difference Hessian to precondition DFT's relaxation, 8 runs: from 7 s to 10 s (both of those: 4 atoms) on 4 vCPUs (Intel Xeon), summing to 68 s.", "VASP, optB88-vdW relaxation, 7 runs: from 71 s (4 atoms, 578 k-points, 3 steps) to 9.8 min (4 atoms, 3,136 k-points, spin-polarised, 5 steps) on 16 vCPUs, summing to 31 min.", "VASP, optB88-vdW relaxation (16 atoms, 60 k-points, spin-polarised, 6 steps): 19 min on 32 vCPUs (Intel Xeon).", "VASP, optB88-vdW single point with band energies (4 atoms, 3,136 k-points, bands at 291 k-points, spin-polarised): 2.2 min on 16 vCPUs (Intel Xeon).", "Together these used 39 vCPU-hours."]}}